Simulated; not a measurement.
{"formula": "Na5MoO5", "space_group": "C2/m", "property": "refractive index and optical absorption", "method": {"name": "r²SCAN+U by independent particles, moved to HSE06's gap, without excitons, local fields, phonons or spin–orbit coupling", "program": "dft", "known_error": "We have no test on magnets, and in our tests on 54 other crystals with direct gaps over 1.2 eV, it missed the refractive index measured below the gap by 3% on average."}, "notes": ["In a magnet one shift for all transitions is crude, and those within an ion's own shell, which colour many such crystals, are missing.", "The onsets share the error of HSE06's gap. In our one test on a magnet of a 4d or 5d metal HSE06's gap was about 2 eV wider than the measured one, and in 44 magnetic insulators of 3d metals it missed by 0.7 eV on average.", "The remaining notes are on the crystal's structure and ground state.", "The gap in r²SCAN+U may be too narrow, but a U on Mo or W can also open a gap in a crystal that is really a metal.", "r²SCAN+U can choose the wrong magnetic order, or give one to a crystal that really has none.", "A U can give moments to a compound with one d electron that really has none, as it does the metal SrVO₃, and VO₂, whose ions really pair."], "caution": "Some of these results are doubtful; see the notes after them.", "values": {"refractive_index_at_long_wavelengths": 1.94, "electronic_permittivity": 3.75, "refractive_index_at_589_nm": 2.06, "refractive_index_at_589_nm_by_polarisation": {"at 39° from a": 2.0, "at 14° from b": 2.01, "at 20° from c": 2.17}, "birefringence_at_long_wavelengths": 0.092, "birefringence_at_589_nm": 0.175, "abbe_number": null, "onset_of_direct_absorption_at_1_per_μm_eV": 2.1, "onset_above_band_gap_eV": 0.15, "onset_of_direct_absorption_at_10_per_μm_eV": 3.89, "direct_absorption_at_589_nm_per_μm": 1.1, "efficiency_of_an_ideal_solar_cell_0.5_μm_thick_by_direct_absorption_percent": 7.3}, "structure": {"cell": {"a": 10.572, "b": 4.36, "c": 6.35, "beta": 107.78}, "sites": [["Na", "2a", 0, 0, 0], ["Na", "4i", 0.3055, 0, 0.1737], ["Na", "4i", 0.3207, 0, 0.6456], ["Mo", "2c", 0, 0, 0.5], ["O", "2d", 0, 0.5, 0.5], ["O", "4i", 0.1304, 0, 0.3503], ["O", "4i", 0.1446, 0, 0.7982]], "relaxed_in": "r²SCAN+U (U = 2.7 eV on Mo)", "starting_structure": "a calculated one from the Alexandria database"}, "ground_state": {"method": "r²SCAN+U", "program": "dft", "energy_above_hull_meV_per_atom": 40, "magnetic_order": "antiferromagnetic"}, "notes_on_the_results": {"notes": ["Every transition is moved up by 0.53 eV, which makes the least direct gap 1.95 eV, as in HSE06. That is also its band gap.", "The transition across r²SCAN+U's least direct gap is forbidden or nearly so: its Kane energy 2|p|²/m is under 0.01 eV. The first transition at that point whose mean Kane energy is 1 eV or more lies 2.52 eV higher.", "Some polarisation reaches 1 per μm at 2.06 eV, but from 2.22 to 2.70 eV none does, and only at 3.62 eV do they all. The first polarisation lies along c and the last at 24° from a, 48° apart. In between, the strongest absorption falls back to 0.11 per μm, at 2.58 eV.", "Up to 9 eV, the mean ε₂, smoothed by 0.1 eV, has peaks of 5.4 at 5.1 eV and 4.5 at 5.7 eV.", "Light of 589 nm lies above the direct gap, so the index there is the real part of a complex one, which we haven't tested and which can change fast with the wavelength. The mean index rises by 0.0653 from 656 to 486 nm, for an Abbe number of 16.2, which doesn't count, since the crystal absorbs at or near those wavelengths.", "Sunlight (AM1.5G) offers 15.7 mA/cm² above the band gap of 1.95 eV, of which a film 500 nm thick on a mirror, with no reflection at its front, absorbs 4.9. With only the radiative loss of a perfect absorber with that gap, a film's efficiency would be 7.3%.", "A weaker band lies below the main absorption, and the onset at 1 per μm may be either's.", "HSE06 can hold up moments and open a false gap in a compound of a 4d or 5d metal that is really a metal, as many ruthenates and molybdates are.", "The remaining notes are on the crystal's structure and ground state.", "The lowest calculated mixture of competing phases rests on the fitted energy of Mo, with which that metal's compounds are usually off by 0.1 eV for each of its atoms, and seldom by over 0.3. Alloys and other metal-rich compounds of Mo are left out in r²SCAN+U, and one of them might lower the mixture."]}, "run_times": {"this_property": ["HSE06 single point with band energies (22 atoms, 32 k-points, bands at 5 k-points, spin-polarised): 30 s on 16 vCPUs (AMD EPYC).", "r²SCAN+U single point with independent-particle optics (22 atoms, 144 k-points, 161 bands, k·p interpolation between the k-points, spin-polarised): 2.9 min on 16 vCPUs (Intel Xeon).", "r²SCAN+U single point with independent-particle optics (22 atoms, 144 k-points, 1 k-point for the optics, 38 empty bands, spin-polarised): 2.3 min on 16 vCPUs (Intel Xeon).", "Together these used 91 vCPU-minutes."]}}